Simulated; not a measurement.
{"formula": "Ca2CuRhN2", "space_group": "Pmmm", "property": "Bader charges", "method": {"name": "r²SCAN, with Bader's analysis of the density", "program": "our DFT code", "known_error": "In our tests on over 100 crystals, our DFT code's and VASP's mean charges of an element differed by 0.01 e in the median, and by about 0.3 e at most, in perchlorates, where our DFT code's match a calculation with all the electrons."}, "notes": ["Sites are numbered by element in the order of the structure's list, and are given only where an element's atoms differ by 0.05 e or more.", "A Bader charge is not an oxidation state: in a salt it's usually smaller, and in an alloy it also counts how the atoms share the space.", "Our own script averages the atoms' charges, and gives any maximum of the density on a bond between two like atoms of a non-metal or metalloid to those atoms.", "Electrons between the atoms, as in an electride, count as an atom's unless the density has a maximum there."], "structure": {"cell": {"a": 3.677, "b": 3.706, "c": 6.947}, "sites": [["Ca", "2q", 0, 0, 0.245], ["Cu", "1f", 0.5, 0.5, 0], ["Rh", "1h", 0.5, 0.5, 0.5], ["N", "1d", 0.5, 0, 0.5], ["N", "1e", 0, 0.5, 0]], "relaxed_in": "r²SCAN", "starting_structure": "a calculated one from the Open Quantum Materials Database"}, "values": {"mean_charges_e": {"Ca": 1.45, "Cu": 0.23, "Rh": -0.15, "N": -1.49}, "charges_of_unlike_sites_e": {"N1": -1.35, "N2": -1.64}, "mean_basin_volumes_Å3": {"Ca": 12.8, "Cu": 17.7, "Rh": 23.5, "N": 14.0}}, "ground_state": {"method": "r²SCAN", "program": "our DFT code", "energy_above_hull_meV_per_atom": 15, "magnetic_order": "none"}, "run_times": {"this_property": ["Our DFT code, r²SCAN single point with Bader charges (6 atoms, 900 k-points): 22 s on 4 vCPUs (AMD EPYC)."]}}